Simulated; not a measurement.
{"formula": "Sc2AuGa", "space_group": "P4/mmm", "property": "relaxed structure and formation energy", "method": {"name": "r²SCAN", "program": "our DFT code", "known_error": "On alloys and other crystals with few anions or none in our tests, it missed measured formation enthalpies by 0.05 eV per atom and volumes by 1.5% on average. Its competing phases and elements may have used any of our builds. Put on one zero, their energies agreed within 0.13 meV per atom in nine of ten, but about one magnetic run in fifty ended in another state."}, "notes": ["A learned potential took the relaxation's first steps, and DFT finished it. No distortion of lower symmetry was looked for, except any that an order of spins or orbitals brings, so the crystal may be unstable against one.", "The values with spin–orbit coupling rest on a further run, with no atom moved. All the others leave it out. In our tests on six compounds, our DFT code and VASP differed by 0.01 eV per atom on average in the coupling's effect on the formation energy.", "The hull is built from a list of measured and predicted phases of these elements, in the same method. Most of those were relaxed by a learned potential and then loosely by DFT, which in a few left the potential's cell as it was.", "In our tests the cohesive energies of 22 transition metals missed by 0.4 eV per atom on average, and a compound carries its elements' errors in proportion.", "The states at the Fermi level are averaged over about 0.1 eV.", "The formation energy is relative to hcp Sc (ferromagnetic in r²SCAN, unlike the real metal; the moments lower that metal by about 40 meV per Sc atom), fcc Au and α-Ga."], "caution": "Some of these results are doubtful; see the notes after them.", "values": {"formation_energy_eV_per_atom": -0.743, "energy_above_hull_meV_per_atom": 28, "cohesive_energy_eV_per_atom": 4.32, "band_gap_eV": 0.0, "states_at_fermi_level_per_eV_per_atom": 0.66, "unenhanced_sommerfeld_coefficient_mJ_per_K2_per_mol_of_atoms": 1.55, "density_g_per_cm3": 7.72, "volume_Å3_per_atom": 19.18, "magnetic_order": "none", "formation_energy_with_spin_orbit_eV_per_atom": -0.76, "band_gap_with_spin_orbit_eV": 0.0, "states_at_fermi_level_with_spin_orbit_per_eV_per_atom": 0.66, "dimensions_of_bonding": 3, "is_polar": false, "nearest_neighbours_Å": {"Sc–Au": 2.92, "Sc–Ga": 2.92}, "neighbours": {"Sc": "4 Au at 2.92 Å, 4 Ga at 2.92 Å and 6 Sc (4 at 3.36 and 2 at 3.39 Å)", "Au": "8 Sc at 2.92 Å, 4 Ga at 3.36 Å and 2 Au at 3.39 Å", "Ga": "8 Sc at 2.92 Å and 4 Au at 3.36 Å"}, "shortest_distances_of_other_pairs_Å": {"Ga–Ga": 3.39}, "lowest_mixture_of_other_formulas": [{"formula": "ScGa", "space_group": "Cmcm", "share_of_atoms": 0.5, "formation_energy_eV_per_atom": -0.683, "structure_is_from": "the Materials Project"}, {"formula": "ScAu", "space_group": "Cmcm", "share_of_atoms": 0.5, "formation_energy_eV_per_atom": -0.86, "structure_is_by_analogy": true}], "energy_above_that_mixture_meV_per_atom": 28}, "structure": {"cell": {"a": 4.755, "c": 3.393}, "sites": [["Sc", "2e", 0, 0.5, 0.5], ["Au", "1a", 0, 0, 0], ["Ga", "1c", 0.5, 0.5, 0]], "relaxed_in": "r²SCAN", "before_relaxation": {"source": "a calculated one from the Alexandria database", "space_group": "P4/mmm", "cell": {"a": 4.776, "c": 3.42}, "sites": [["Sc", "2e", 0, 0.5, 0.5], ["Au", "1a", 0, 0, 0], ["Ga", "1c", 0.5, 0.5, 0]]}}, "notes_on_the_results": {"notes": ["The ScAu in the mixture lies 5 meV per atom below a measured form, which is in space group Pm-3m (COD 1510291).", "Another structure of this formula, one from the Materials Project in space group Fm-3m, lies 2 meV per atom below the crystal, which counts as a tie, and has nearly the same volume.", "No lower state came from starting with parallel or opposed spins."]}, "run_times": {"relaxation_and_ground_state": ["The learned potential PET-MAD, first guess at the structure, which DFT may not use (4 atoms): 15 s on 4 vCPUs (AMD EPYC).", "Our DFT code, r²SCAN single point, 10 runs: from 6 s (4 atoms, 432 k-points, light settings) to 19 s (8 atoms, 216 k-points, spin-polarised, light settings) on 4 vCPUs (AMD EPYC), summing to 1.9 min.", "Our DFT code, r²SCAN relaxation (4 atoms, 504 k-points, 6 steps): 13 s on 4 vCPUs (AMD EPYC).", "Our DFT code, r²SCAN relaxation (4 atoms, 2,600 k-points, 5 steps): 9 s on 16 vCPUs (AMD EPYC).", "Our DFT code, r²SCAN single point with band energies (4 atoms, 512 k-points, bands at 265 k-points): 10 s on 4 vCPUs (AMD EPYC).", "Our DFT code, r²SCAN single point with density of states (4 atoms, 1,728 k-points): 15 s on 4 vCPUs (AMD EPYC).", "Our DFT code, r²SCAN+SOC single point with density of states (4 atoms, 1,728 k-points): 14 s on 16 vCPUs (AMD EPYC).", "Together these used 17 vCPU-minutes."]}}